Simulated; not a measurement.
{"formula": "LiTlNiF6", "space_group": "P4_2nm", "property": "effective masses", "method": {"name": "r²SCAN+U without spin–orbit coupling or phonons, as the bare bands' conductivity masses, averaged over each edge's carriers at 300 K", "program": "The DFT code and BoltzTraP2 26.3.1"}, "notes": ["A carrier's mass is the harmonic mean over directions.", "The distance to the next band is the least at one k-point, among the states within 0.1 eV of the edge.", "The masses are averaged over magnetic domains.", "Spin–orbit coupling on its heavy atoms can change the masses markedly.", "The moments are held in their order, which a real crystal may have lost at 300 K. Another order, even of nearly the same energy, can halve or double a heavy mass.", "Values are capped at 50 mₑ. A heavier mass is only rough, and the interpolation's noise can make it far too light.", "These masses can depend strongly on the U, and with the same U two codes differed by a quarter in one of our tests. Real carriers in such a crystal may hop as small polarons, which are left out.", "The remaining notes are on the crystal's structure and ground state.", "In our tests on five chlorides and bromides, the gap in r²SCAN with a U was up to 1.5 eV too narrow. We have tested no fluoride, whose gap may be several eV too narrow.", "r²SCAN+U can choose the wrong magnetic order, or give one to a crystal that really has none."], "caution": "Some of these results are doubtful; see the notes after them.", "values": {"electron_mass_mₑ": 0.68, "electron_masses_by_direction_mₑ": {"in the ab plane": 0.69, "along c": 0.67}, "electron_density_of_states_mass_mₑ": 0.67, "effective_density_of_conduction_states_at_300_K_per_cm3": 1.4e+19, "distance_to_the_next_conduction_band_of_its_spin_eV": 0.85, "hole_mass_mₑ": "over 50", "hole_masses_by_direction_mₑ": {"in the ab plane": "over 50", "along c": "over 50"}, "hole_density_of_states_mass_mₑ": 37, "effective_density_of_valence_states_at_300_K_per_cm3": 5.7e+21, "distance_to_the_next_valence_band_of_its_spin_eV": 0.0}, "structure": {"cell": {"a": 4.814, "c": 9.574}, "sites": [["Li", "2a", 0, 0, 0], ["Tl", "2a", 0, 0, 0.3331], ["Ni", "2a", 0, 0, 0.6673], ["F", "4c", 0.1826, 0.1826, 0.8319], ["F", "4c", 0.1991, 0.1991, 0.5119], ["F", "4c", 0.2053, 0.2053, 0.1594]], "relaxed_in": "r²SCAN+U (U = 2.4 eV on Ni)", "starting_structure": "a calculated one from the Alexandria database"}, "ground_state": {"method": "r²SCAN+U", "program": "dft", "energy_above_hull_meV_per_atom": 27, "magnetic_order": "antiferromagnetic"}, "notes_on_the_results": {"notes": ["Holes: 110 mₑ in the ab plane and 100 along c, with a harmonic mean of 100. Their density-of-states mass, with all bands and valleys, is 37.4 mₑ. Two bands of one spin meet at the edge, to within 5 meV.", "The magnetic cell is twice as large as the crystal's primitive cell. That folds the bands, so the next band can be the same one, brought from another wavevector."], "on_the_method": {"known_error": "We have no test on magnets or on bands as narrow as its holes', whose masses depend strongly on the functional and the U, and whose real carriers often hop as small polarons."}}, "run_times": {"this_property": ["r²SCAN+U single point with band energies, 7 runs (36 atoms, 96 k-points, spin-polarised): from 58 s (bands at 38 k-points) to 5.6 min (bands at 160 k-points) on 16 vCPUs (AMD EPYC), summing to 20 min.", "BoltzTraP2, band interpolation and Boltzmann transport (36 atoms, 22 bands, 353 irreducible k-points): 7 s on 4 vCPUs (AMD EPYC).", "Together these used 5.2 vCPU-hours."]}}